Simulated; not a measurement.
{"formula": "KLiSr2I6", "space_group": "R3", "property": "electric field gradients and quadrupole couplings", "method": {"name": "r²SCAN+rVV10", "program": "dft", "known_error": "In our tests on 74 crystals, 83 quadrupole couplings of various elements lay typically 10% from the measured ones, and within 25% four times in five, though small ones can be far off."}, "notes": ["The gradients are for atoms at rest. Vzz is the tensor's principal value of largest size. A coupling is the size of eQVzz/h, for the isotope's tabulated quadrupole moment Q (Stone, IAEA, INDC(NDS)-0833, 2021). A site's number counts its element's sites in the structure's order.", "Spin–orbit coupling is left out, which can move the gradients at and beside I. In our tests it moved some heavy elements' by next to nothing, and Bi's in Bi₂Se₃ by over half.", "The remaining notes are on the crystal's structure and ground state.", "The gap of a halide in r²SCAN+rVV10 is typically 25 to 35% too narrow, by our tests.", "With spin–orbit coupling a gap in r²SCAN+rVV10 is usually too narrow, so it needn't be nearer the real one than the gap without."], "structure": {"cell": {"a": 8.133, "c": 22.163}, "sites": [["K", "3a", 0, 0, 0], ["Li", "3a", 0, 0, 0.4893], ["Sr", "3a", 0, 0, 0.3006], ["Sr", "3a", 0, 0, 0.8092], ["I", "9b", 0.0072, 0.3567, 0.2303], ["I", "9b", 0.0148, 0.7134, 0.4034]], "relaxed_in": "r²SCAN+rVV10", "starting_structure": "a calculated one from the Alexandria database"}, "values": {"sites": {"K": {"Vzz_1e21_V_per_m2": 0.37, "asymmetry": 0.0, "isotope": "39K", "quadrupole_coupling_size_MHz": 0.545, "highest_NQR_line_MHz": 0.273}, "Li": {"Vzz_1e21_V_per_m2": 0.0}, "Sr1": {"Vzz_1e21_V_per_m2": -0.148, "asymmetry": 0.0, "isotope": "87Sr", "quadrupole_coupling_size_MHz": 1.09, "highest_NQR_line_MHz": 0.182}, "Sr2": {"Vzz_1e21_V_per_m2": 1.01, "asymmetry": 0.0, "isotope": "87Sr", "quadrupole_coupling_size_MHz": 7.45, "highest_NQR_line_MHz": 1.24}, "I1": {"Vzz_1e21_V_per_m2": -10.8, "asymmetry": 0.5, "Vzz_axis": "at 86° to its shortest bond (to Li)", "isotope": "127I", "quadrupole_coupling_size_MHz": 179, "highest_NQR_line_MHz": 51.3}, "I2": {"Vzz_1e21_V_per_m2": 9.67, "asymmetry": 0.71, "Vzz_axis": "at 84° to its shortest bond (to Li)", "isotope": "127I", "quadrupole_coupling_size_MHz": 161, "highest_NQR_line_MHz": 44.7}}}, "ground_state": {"method": "r²SCAN+rVV10", "program": "dft", "energy_above_hull_meV_per_atom": 51, "magnetic_order": "none"}, "notes_on_the_results": {"notes": ["By Löwdin's projections, I1's p orbital along the axis of Vzz holds 1.88 electrons, and the two across it 1.81 each on average; I2's p orbital along the axis of Vzz holds 1.78 electrons, and the two across it 1.86 each on average. These counts move charge from anions to cations, so they compare only between sites with like neighbours, and to about 0.03 electron. In our tests an imbalance of under 0.2 electron followed the gradient poorly.", "At Li, Vzz is under 0.005 in size, and is counted as zero."]}, "run_times": {"this_property": ["r²SCAN+rVV10 single point with electric field gradients (10 atoms, 98 k-points): 45 s on 4 vCPUs (Intel Xeon).", "r²SCAN+rVV10 single point (10 atoms, 98 k-points): 49 s on 4 vCPUs (Intel Xeon).", "Together these used 6.3 vCPU-minutes."]}}